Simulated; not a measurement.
{"formula": "BiCuS2", "space_group": "Pnma", "property": "point defect", "of": {"defect": "interstitial H"}, "method": {"name": "r²SCAN+rVV10 supercell at one k-point, searched from several starting structures in PBEsol, corrected for its size, and set against HSE06's band edges", "program": "VASP 6.6.1, with our DFT code for the band edges and the permittivity, and pydefect 0.10.1 for the correction", "known_error": "Hydrogen's levels were 0.07 eV from measured ones on average in eight semiconductors; formation energies were 0.5 eV off for Schottky and Frenkel pairs, nearly all in halides, and a like calculation of neutral oxygen vacancies was 0.8 eV off."}, "notes": ["Charges from +1 to −1 were calculated, in a supercell of 64 atoms whose images lie 9.9 Å apart. There, at one mean-value k-point, away from Γ, VASP relaxed 13 defect structures with PBEsol, and then, with r²SCAN+rVV10, the best at each charge that the defect held. A relaxation stops, often at its first step in the second functional, once it is predicted to gain under 4 meV more in the first or 8 meV in the second, and that gain is counted. One that runs out of steps may have up to 50 meV left. The size correction (after Kumagai and Oba) uses a static permittivity of 17 to 38 by axis.", "H₂ is taken as no richer than at 1000 K and 1 bar, and all else is at 0 K. Steam and hydrogen's other gaseous compounds are counted only as solids at 0 K, so in a crystal that hydrogen reduces easily the true formation energy is higher.", "Only its likeliest places were calculated, so a lower one may have been missed. Only the nearest neighbours are listed, so longer bonds may be left out.", "The remaining notes are on the crystal's structure and ground state.", "r²SCAN+rVV10 puts Cu's and Ag's filled d levels too high, so such a compound's gap is typically 0.6 to 1.1 eV too narrow, and can close.", "With spin–orbit coupling a gap in r²SCAN+rVV10 is usually too narrow, so it needn't be nearer the real one than the gap without."], "values": {"host_band_gap_eV": 1.3, "stable_charges": [1, -1], "transition_levels": [{"charges": "+1/-1", "above_valence_band_eV": 0.87, "below_conduction_band_eV": 0.43}], "formation_energy_with_fermi_level_at_valence_band_top_eV": {"+1": 0.69, "0": 1.73, "-1": 2.43}, "formation_energy_with_fermi_level_in_mid_gap_eV": 1.34, "growth_for_these_energies": {"favours_the_defect": "most", "chemical_potentials_from_elements_at_0_K_eV": {"H": -0.71}, "in_equilibrium_with": ["H₂ gas at 1000 K and 1 bar"]}}, "structure": {"cell": {"a": 6.18, "b": 3.891, "c": 14.362}, "sites": [["Bi", "4c", 0.2323, 0.25, 0.0623], ["Cu", "4c", 0.2443, 0.25, 0.8285], ["S", "4c", 0.1389, 0.25, 0.4011], ["S", "4c", 0.377, 0.25, 0.6804]], "relaxed_in": "r²SCAN+rVV10", "starting_structure": "a measured one from the Crystallography Open Database"}, "ground_state": {"method": "r²SCAN+rVV10", "program": "our DFT code", "energy_above_hull_meV_per_atom": 0, "magnetic_order": "none"}, "notes_on_the_results": {"notes": ["Aligned by the mean electrostatic potential, HSE06's valence-band top lies 0.55 eV below r²SCAN+rVV10's, and its conduction-band bottom 0.03 eV above r²SCAN+rVV10's, whose gap is 0.72 eV with the supercell's settings. These values leave out spin–orbit coupling, which narrows the ground state's gap by 0.17 eV. Unless it is said below, a deep level stays put while those edges move, so its depth changes by that edge's shift.", "The level (+1/−1) takes more than one electron at once (negative U), and there the charge 0 lies 0.17 eV higher.", "At a charge of +1, it has 1 S at 1.39 Å, and one Cu atom has moved 0.8 Å away from it. At a charge of −1, it has 1 Bi at 1.94 Å.", "The following capture's numbers are only for information, and aren't settled, since its level may in truth be shallow. At a charge of −1 the defect can capture a hole from the valence-band top, which frees 0.69 eV. Its luminescence isn't settled, since with the atoms held the charge of 0 didn't stay on the defect, so these numbers are only for information. The atoms then rearrange, by 12.2 amu^½ Å in mass-weighted distance, and give 0.24 eV to phonons, so the emission peaks at 0.46 eV. Of that relaxation, 0.03 eV is the correction for the cell's size, mostly for the ions' polarisation beyond it. The motion and its forces are only those within the cell. An atom moves by 1.5 Å or more, so that distance is too long if a like site lies nearer. By the forces that set off that motion, the phonons' mean energy is 15 meV, and so the Huang–Rhys factor is 16. That makes the band 0.14 eV wide at half its height in the cold, and 0.26 eV at 300 K. The two states' parabolas cross 0.22 eV up, which is the classical barrier to capture without light. Any error in HSE06's gap passes into these energies. This capture is at the level (0/−1), 0.69 eV above the valence-band top and 0.60 eV below the conduction-band bottom. That isn't among the levels above, since the state at a charge of 0 misses being stable by 0.17 eV where it comes nearest. In that state, with one unpaired electron, it has 1 S at 1.35 Å, and one Cu atom has moved 0.8 Å away from it."]}, "run_times": {"this_property": ["Our DFT code, r²SCAN single point, 2 runs (16 atoms): 7 s (24 k-points) and 14 s (112 k-points) on 4 vCPUs (AMD EPYC).", "Our DFT code, r²SCAN single point with band energies, 2 runs (16 atoms, 80 k-points): 9 s (bands at 52 k-points) and 12 s (bands at 103 k-points) on 16 vCPUs (AMD EPYC).", "Our DFT code, r²SCAN single point with band energies, 2 runs (16 atoms): 16 s (80 k-points, bands at 22 k-points) and 18 s (64 k-points, bands at 4 k-points) on 4 vCPUs (AMD EPYC).", "Our DFT code, HSE06 single point with band energies (16 atoms, 64 k-points, bands at 5 k-points): 2.5 min on 32 vCPUs (AMD EPYC).", "Our DFT code, r²SCAN DFPT Γ-point phonons, permittivity and Born charges with their ground state (16 atoms, 80 k-points, 288-point k-mesh for the density and further k-points of its own for the field's response): 4.0 min on 16 vCPUs (AMD EPYC).", "pydefect, finite-size charge corrections, 14 runs: 2 to 4 s each on 4 vCPUs, summing to 36 s.", "Its runs, timed or not, include those on the perfect crystal, and any on an element, but not those behind its hull of competing phases."]}}